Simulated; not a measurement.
{"formula": "Ca5YAg6", "space_group": "Cmmm", "property": "plasma frequency and Fermi velocity", "method": {"name": "r²SCAN", "program": "The DFT code and BoltzTraP2 26.3.1", "known_error": "In our tests on 28 metals, its plasma frequencies missed the measured ones by 13% in the median and were mostly too high, most of all in the magnets Fe and FeSn, at 1.7 and 2.6 times the measured."}, "notes": ["BoltzTraP2 interpolated the bands from 2169 irreducible k-points. The sums over the Fermi surface are at 300 K, without spin–orbit coupling. The plasma frequency is Drude's, unscreened. All electrons are taken to have one mean free path λ, which isn't calculated. Correlations that make electrons heavier are left out."], "structure": {"cell": {"a": 5.198, "b": 15.642, "c": 7.301}, "sites": [["Ca", "2a", 0, 0, 0], ["Ca", "4i", 0, 0.3343, 0], ["Ca", "4j", 0, 0.3315, 0.5], ["Y", "2d", 0, 0, 0.5], ["Ag", "4l", 0, 0.5, 0.2683], ["Ag", "8n", 0, 0.1613, 0.2534]], "relaxed_in": "r²SCAN", "starting_structure": "a calculated one from the Alexandria database"}, "values": {"plasma_frequency_eV": 4.92, "rms_fermi_velocity_1e5_m_per_s": 5.59, "resistivity_times_mean_free_path_1e-16_ohm_m2": 12.3, "lowest_plasma_frequency_eV": 4.52, "highest_plasma_frequency_eV": 5.24, "resistivity_times_mean_free_path_along_best_axis_1e-16_ohm_m2": 11.0, "resistivity_times_mean_free_path_along_worst_axis_1e-16_ohm_m2": 14.2}, "ground_state": {"method": "r²SCAN", "program": "dft", "energy_above_hull_meV_per_atom": 27, "magnetic_order": "none"}, "notes_on_the_results": {"notes": ["The plasma frequency is 5.24 eV along c, 4.97 along a and 4.52 along b, with a root mean square of 4.92. On their own k-mesh, these sums have 0.73 states per eV and atom at the Fermi level.", "The resistivity times λ is 11.0 × 10⁻¹⁶ Ω m² along c, 12.1 along a and 14.2 along b, with a harmonic mean of 12.3."]}, "run_times": {"this_property": ["r²SCAN single point with band energies, 11 runs (12 atoms, 144 k-points): from 13 s (bands at 60 k-points) to 37 s (bands at 793 k-points) on 16 vCPUs (AMD EPYC), summing to 4.8 min.", "BoltzTraP2, band interpolation and Boltzmann transport, 5 runs (12 atoms, 7 bands): from 6 s (60 irreducible k-points) to 37 s (2,169 irreducible k-points) on 4 vCPUs (AMD EPYC), summing to 64 s.", "Together these used 82 vCPU-minutes."]}}